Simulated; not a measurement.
{"formula": "BaSi6ON8", "space_group": "Imm2", "property": "point defect", "of": {"defect": "O on N's site", "site": ["N", "4c", 0.2282, 0, 0.4356]}, "method": {"name": "r²SCAN supercell at one k-point, searched from several starting structures in PBEsol, corrected for its size, and set against HSE06's band edges", "program": "VASP 6.6.1, with our DFT code for the band edges and the permittivity, and pydefect 0.10.1 for the correction", "known_error": "This sort of defect wasn't checked systematically, but donors' levels deeper than 0.1 eV were 0.4 eV from measured ones on average, and anion vacancies' 0.6 eV; formation energies were 0.5 eV off for Schottky and Frenkel pairs, nearly all in halides, and a like calculation of neutral oxygen vacancies was 0.8 eV off."}, "notes": ["The remaining notes are on the crystal's structure and ground state.", "The gap in r²SCAN is typically 20 to 30% too narrow, by our tests."], "caution": "Some of these results are doubtful; see the notes after them.", "values": {"host_band_gap_eV": 5.62, "stable_charges": null, "transition_levels": [{"charges": "+1/0", "above_valence_band_eV": null, "below_conduction_band_eV": null}, {"charges": "0/-1", "above_valence_band_eV": null, "below_conduction_band_eV": null}], "formation_energy_with_fermi_level_at_valence_band_top_eV": {"+1": -2.67, "0": null, "-1": 6.68}, "formation_energy_with_fermi_level_in_mid_gap_eV": 0.14, "growth_for_these_energies": {"favours_the_defect": "most", "chemical_potentials_from_elements_at_0_K_eV": {"O": -4.79, "N": -2.25}, "in_equilibrium_with": ["elemental Si", "solid Si₃N₄ from the Materials Project", "solid Ba₃Si₆O₉N₄ from the Materials Project"]}, "opposite_growth": {"chemical_potentials_from_elements_at_0_K_eV": {"O": -4.32, "N": -1.03}, "in_equilibrium_with": ["N₂ gas at 1000 K and 1 bar", "solid BaSi₇N₁₀ from the Materials Project", "solid BaSi₂O₂N₂ from the Materials Project"], "adds_to_formation_energy_eV": 0.74}, "unpaired_electrons": {"+1": 0, "0": 1, "-1": 0}}, "structure": {"cell": {"a": 8.12, "b": 9.717, "c": 4.841}, "sites": [["Ba", "2a", 0, 0, 0], ["Si", "4d", 0, 0.339, 0.4615], ["Si", "8e", 0.1959, 0.3406, 0.9653], ["O", "2b", 0, 0.5, 0.379], ["N", "4c", 0.2282, 0, 0.4356], ["N", "4d", 0, 0.3121, 0.8111], ["N", "8e", 0.1747, 0.2776, 0.3037]], "relaxed_in": "r²SCAN", "starting_structure": "a calculated one from the Materials Project"}, "ground_state": {"method": "r²SCAN", "program": "our DFT code", "energy_above_hull_meV_per_atom": 0, "magnetic_order": "none"}, "notes_on_the_results": {"notes": ["Charges from +1 to −3 were calculated, in a supercell of 64 atoms whose images lie 9.5 Å apart. There, at one mean-value k-point, away from Γ, VASP relaxed 18 defect structures with PBEsol, and then, with r²SCAN, the best at each charge that the defect held. A relaxation stops, often at its first step in the second functional, once it is predicted to gain under 4 meV more in the first or 8 meV in the second, and that gain is counted. One that runs out of steps may have up to 50 meV left. The size correction (after Kumagai and Oba) uses a static permittivity of 11.3 to 11.9 by axis. Of three sites it is on the one that is lowest at a charge of +1, by 1.20 and 1.44 eV in PBEsol. Its other charges were started only there, and on another site its levels may differ.", "Aligned by the mean electrostatic potential, HSE06's valence-band top lies 0.66 eV below r²SCAN's, and its conduction-band bottom 0.19 eV above r²SCAN's, whose gap is 4.77 eV with the supercell's settings. Unless it is said below, a deep level stays put while those edges move, so its depth changes by that edge's shift.", "The charges' crossing (+1/−1) lies 4.68 eV above the valence-band top.", "At a charge of +1, it has 2 Si at 1.68 Å, where N had 2 Si at 1.67 Å. At a charge of −1, it has 2 Si at 1.79 Å and 1 Ba at 2.55 Å, where N had 2 Si at 1.67 Å, and lies 1.2 Å off the site. At a charge of −3, it has 2 Si at 1.79 to 1.83 Å and 1 Ba at 2.54 Å, where N had 2 Si at 1.67 Å, and lies 1.2 Å off the site, and one Si atom has moved 0.9 Å towards the defect's site. At a charge of 0 the defect has the localised electron. 33% of its orbital is on one Si, with 26% in all on two N, 18% on one O and 7% on one Ba nearby. The Si's bond to O, of 1.68 Å, lengthens by 0.11 Å, and its 3 bonds to N, of 1.73 Å, lengthen by between 0.05 and 0.13 Å. The Si moves 0.32 Å relative to those neighbours.", "The following capture's numbers are only for information, and aren't settled, since the energy of one of its two charges isn't. At a charge of 0 the defect can capture a hole from the valence-band top, which frees 4.62 eV. The atoms then move, by 4.2 amu^½ Å in mass-weighted distance, and give 2.32 eV to phonons, so the emission peaks at 2.30 eV. Of that relaxation, 0.32 eV is the correction for the cell's size, mostly for the ions' polarisation beyond it. The motion and its forces are only those within the cell. By the forces that set off that motion, the phonons' mean energy is 64 meV, and so the Huang–Rhys factor is 37. That makes the band 0.90 eV wide at half its height in the cold, and 0.98 eV at 300 K. The two states' parabolas cross 0.57 eV up, which is the classical barrier to capture without light. Any error in HSE06's gap passes into these energies.", "At a charge of 0 the electron is loosely trapped. In our tests such ones came out up to 1.1 eV deeper than in HSE06, so that charge's energy and levels aren't settled. At a charge of −3, but for the move of the conduction-band bottom to HSE06's, electrons are bound hardly more deeply than in the perfect crystal, if at all, and may lie on the host. So that charge isn't counted. Whether a charge more negative than −1 is stable isn't known, since that turns on an energy that this method can't give.", "These numbers aren't settled, and are only for information. The charges that came out stable are +1, 0, −1 and −3. With the Fermi level at the valence-band top, the formation energy came out at 1.95 eV at a charge of 0, 11.74 eV at −2 and 16.76 eV at −3. A localised carrier's energy is from an orbital of the distorted cell without it, and moves with its band edge from r²SCAN to HSE06. Counted from the valence-band top, the runs put the level (+1/0) at 4.62 eV, the level (0/−1) at 4.74 eV and the level (−1/−3) at 5.04 eV.", "N₂ and O₂ are taken as no richer than at 1000 K and 1 bar, and all else is at 0 K. With the Fermi level less than 2.67 eV above the valence-band top its energy is below zero, so it would form until it had pushed the Fermi level back.", "Only the nearest neighbours are listed, so longer bonds may be left out. HSE06 often makes so wide a gap too narrow, by a few tenths of an eV or, in the widest, by over 2 eV, so levels may lie further from one edge or both than is given, and one just inside the true gap may be missed. The edges' error also passes into the formation energies of charged states, and of those with a shallow or localised carrier."]}, "run_times": {"this_property": ["Our DFT code, r²SCAN single point (16 atoms, 45 k-points): 7 s on 4 vCPUs (AMD EPYC).", "Our DFT code, HSE06 single point with band energies (16 atoms, 32 k-points, bands at 3 k-points): 35 s on 16 vCPUs (AMD EPYC).", "Our DFT code, r²SCAN single point with band energies (16 atoms, 108 k-points, bands at 4 k-points): 18 s on 4 vCPUs (AMD EPYC).", "Our DFT code, r²SCAN DFPT Γ-point phonons, permittivity and Born charges with their ground state (16 atoms, 45 k-points, further k-points of its own for the field's response): 31 s on 16 vCPUs (AMD EPYC).", "pydefect, finite-size charge corrections, 22 runs: 1 to 3 s each on 4 vCPUs (AMD EPYC), summing to 35 s.", "Its runs, timed or not, include those on the perfect crystal, and any on an element, but not those behind its hull of competing phases."]}}